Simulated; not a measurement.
{"formula": "EuMg2Bi2", "space_group": "P-3m1", "property": "orbital make-up of the electronic states", "method": {"name": "r²SCAN+rVV10, with Löwdin's projections of the states", "program": "our DFT code", "known_error": "In our tests on 61 crystals, our DFT code and VASP agreed within 0.05 eV on a centre and 1 point on a share nine times in ten, but another choice of orbitals often changes a share by 10 to 60% of itself, and typically moves a centre by 0.1 eV, or by 0.3 for an early metal's d and 0.7 for a metal's p."}, "notes": ["Our DFT code projects the states on free atoms' orbitals, made orthogonal by Löwdin's method, and our own script averages over energy, so counts and shares are approximate.", "A shell's centre is the mean energy of the middle 80% of its filled states, over all its element's atoms, and its marks are the means around their 10% and 90% points. Its count includes its share of the bonds, so a formally empty shell has one too.", "Energies are from the valence-band top, and states are counted down to −12 eV, or −17 for Eu 5d, Bi 6s and Bi 6p. A shell may have gaps between its marks, so its centre is a mean and needn't be a level. Weight in a distant band can pull a mark far out, and the centre too.", "The shares of the highest filled and the lowest empty state are means over any states that are degenerate with them. Those within 0.3 eV can differ, since a flatter band nearby can outweigh that state.", "The rest of the states lies in shells that aren't named, such as most elements' outer s, or in no orbital, as between the atoms. Most metals' empty p shells aren't projected on, so their neighbours' counts and shares take in part of that weight.", "The d shell of Eu is wide enough to take in part of the neighbours' states, so its weight in the filled states can be too high.", "These states are calculated without spin–orbit coupling, which would split Bi 6p and Eu 4f, and could mix or swap the make-up of the band edges.", "The remaining notes are on the crystal's structure and ground state.", "r²SCAN can make the volume of a compound of divalent Eu 5% too small.", "r²SCAN puts europium's filled 4f states too high, so the real gap may be much wider than r²SCAN's.", "With spin–orbit coupling a gap in r²SCAN+rVV10 is usually too narrow, so it needn't be nearer the real one than the gap without.", "r²SCAN+rVV10 can choose the wrong magnetic order, or give one to a crystal that really has none."], "values": {"filled_shells": {"Eu 5d": {"electrons_per_atom": 1.4, "centre_eV": null, "lower_mark_eV": null, "upper_mark_eV": -1.6}, "Eu 4f": {"electrons_per_atom": 7.0, "centre_eV": -0.26, "lower_mark_eV": -0.3, "upper_mark_eV": -0.2}, "Bi 6s": {"electrons_per_atom": 1.7, "centre_eV": -11.31, "lower_mark_eV": -11.6, "upper_mark_eV": -10.1}, "Bi 6p": {"electrons_per_atom": 4.5, "centre_eV": -2.75, "lower_mark_eV": -4.4, "upper_mark_eV": -1.6}}, "shares_within_0.3_eV_of_the_valence_band_top_percent": {"Eu 4f": 98, "Bi 6p": 1, "Eu 5d": 1, "the rest": 1}, "shares_within_0.3_eV_of_the_conduction_band_bottom_percent": {"Eu 5d": 61, "Bi 6p": 9, "Eu 4f": 2, "Bi 6s": 1, "the rest": 27}, "shares_of_the_highest_filled_state_percent": {"Eu 4f": 76, "Bi 6p": 23, "the rest": 1}, "shares_of_the_lowest_empty_state_percent": {"Eu 5d": 62, "Bi 6p": 6, "Bi 6s": 1, "the rest": 30}}, "structure": {"cell": {"a": 4.773, "c": 7.8}, "sites": [["Eu", "1a", 0, 0, 0], ["Mg", "2d", "1/3", "2/3", 0.372], ["Bi", "2d", "1/3", "2/3", 0.7521]], "relaxed_in": "r²SCAN+rVV10", "starting_structure": "a measured one from the Crystallography Open Database"}, "ground_state": {"method": "r²SCAN+rVV10", "program": "our DFT code", "energy_above_hull_meV_per_atom": 0, "magnetic_order": "antiferromagnetic"}, "notes_on_the_results": {"notes": ["Part of Eu 5d lies far down, among the s bands, which pull its lower mark down to −11.3 eV, and can pull its centre too, which comes out at −3.77 eV, so neither is given as a value."]}, "run_times": {"this_property": ["Our DFT code, r²SCAN+rVV10 single point with density of states (10 atoms, 147 k-points, 784-point k-mesh for the density of states, spin-polarised): 24 s on 16 vCPUs (AMD EPYC)."]}}